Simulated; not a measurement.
{"formula": "CsVF5", "space_group": "C2/c", "property": "refractive index and optical absorption", "method": {"name": "r²SCAN+U by independent particles, moved to HSE06's gap, without excitons, local fields, phonons or spin–orbit coupling", "program": "dft", "known_error": "We have no test on magnets, and in our tests on 54 other crystals with direct gaps over 1.2 eV, it missed the refractive index measured below the gap by 3% on average."}, "notes": ["The onsets share the error of HSE06's gap. In our tests on 44 magnetic insulators of 3d metals, HSE06 missed the measured gap, mostly an edge of absorption, by 0.7 eV on average, and was usually too wide.", "Coordinates of k are in the reciprocal axes of the conventional cell.", "The remaining notes are on the crystal's structure and ground state.", "In our tests on five chlorides and bromides, the gap in r²SCAN with a U was up to 1.5 eV too narrow. We have tested no fluoride, whose gap may be several eV too narrow.", "r²SCAN+U can choose the wrong magnetic order, or give one to a crystal that really has none.", "A U can give moments to a compound with one d electron that really has none, as it does the metal SrVO₃, and VO₂, whose ions really pair.", "With a U, an order of the d orbitals can distort a crystal far more than it really does."], "caution": "Some of these results are doubtful; see the notes after them.", "values": {"refractive_index_at_long_wavelengths": 1.53, "electronic_permittivity": 2.34, "refractive_index_at_589_nm": 1.55, "refractive_index_at_589_nm_by_polarisation": {"along c": 1.53, "perpendicular to the bc plane": 1.57, "along b": 1.57}, "birefringence_at_long_wavelengths": 0.053, "birefringence_at_589_nm": 0.041, "abbe_number": 26, "onset_of_direct_absorption_at_1_per_μm_eV": 3.34, "onset_above_band_gap_eV": 0.0, "onset_of_direct_absorption_at_10_per_μm_eV": 3.36, "direct_absorption_at_589_nm_per_μm": 0, "efficiency_of_an_ideal_solar_cell_0.5_μm_thick_by_direct_absorption_percent": 0.9}, "structure": {"cell": {"a": 11.329, "b": 8.21, "c": 7.691, "beta": 132.75}, "sites": [["Cs", "4e", 0, 0.471, 0.25], ["V", "4a", 0, 0, 0], ["F", "4e", 0, 0.0434, 0.25], ["F", "8f", 0.005, 0.2173, 0.5434], ["F", "8f", 0.2178, 0.0023, 0.7181]], "relaxed_in": "r²SCAN+U (U = 1 eV on V)", "starting_structure": "a calculated one from the Alexandria database"}, "ground_state": {"method": "r²SCAN+U", "program": "dft", "energy_above_hull_meV_per_atom": 47, "magnetic_order": "ferromagnetic", "kind_of_order_is_decided_in_this_method": false}, "notes_on_the_results": {"notes": ["Every transition is moved up by 1.87 eV, which makes the least direct gap 3.34 eV, as in HSE06. That is also its band gap.", "The transition across r²SCAN+U's least direct gap, at a point near k = (0, 0.49, 0), is forbidden or nearly so: its Kane energy 2|p|²/m is under 0.01 eV. No transition at that point up to 3.0 eV higher has a mean Kane energy of 1 eV. But absorption is strong just above that gap, so the transition across the least direct gap doesn't describe the edge.", "Some polarisation reaches 1 per μm at 3.34 eV, but from 3.81 to 5.22 eV none does, and only at 6.14 eV do they all. The first polarisation lies along c and the last at 5° from c, 6° apart. In between, the strongest absorption falls back to 0.00 per μm, at 4.04 eV.", "Up to 10 eV, the mean ε₂, smoothed by 0.1 eV, has peaks of 2.4 at 6.5 eV, 2.1 at 7.3 eV, 1.2 at 8.5 eV and 1.7 at 9.4 eV.", "The shift exceeds the gap that it corrects, so the strength of the absorption near the edge is uncertain. Where that absorption is strong, the index is uncertain too, even at long wavelengths. In a magnet one shift for all transitions is crude, and those within an ion's own shell, which colour many such crystals, are missing.", "A weaker band lies below the main absorption, and the onset at 1 per μm may be either's.", "The remaining notes are on the crystal's structure and ground state.", "The crystal's structure is within 0.1 Å of space group Imma.", "The crystal's relaxation began in space group Imma with 14 atoms in the primitive cell, and didn't keep that symmetry.", "The crystal lies 47 meV per atom above another structure of this formula, one built by analogy with a form of RbCrF₅, in space group Pmc2_1.", "The magnetic order is undecided, since the lowest states are too close to rank with confidence."]}, "run_times": {"this_property": ["HSE06 single point with band energies (14 atoms, 3×3×3 k-mesh, bands at 9 k-points, spin-polarised): 23 s on 16 vCPUs (Intel Xeon 6975P-C).", "r²SCAN+U single point with independent-particle optics (14 atoms, 192 k-points, 48-point k-mesh for the optics, 120 bands, k·p interpolation between the k-points, spin-polarised): 32 s on 16 vCPUs (AMD EPYC).", "r²SCAN+U single point with independent-particle optics (14 atoms, 192 k-points, 1 k-point for the optics, 30 empty bands, spin-polarised): 46 s on 16 vCPUs (Intel Xeon).", "Together these used 27 vCPU-minutes."]}}